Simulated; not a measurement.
{"formula": "ZnIn2Te4", "space_group": "I-4", "property": "band gap under pressure", "method": {"name": "r²SCAN+rVV10, from cells of slightly less and more volume with the shape and atoms relaxed, at 0 K", "program": "dft", "known_error": "In our tests of r²SCAN on nine mostly stiff crystals without moments, the gap's dE/d ln V was on average 1.0 eV from the measured one and its dE/dP 7 meV per GPa, though a soft crystal's error per GPa can be many times that."}, "notes": ["The slopes leave out spin–orbit coupling, which can change them.", "The remaining notes are on the crystal's structure and ground state.", "The gap in r²SCAN+rVV10 is typically 20 to 30% too narrow, by our tests.", "With spin–orbit coupling a gap in r²SCAN+rVV10 is usually too narrow, so it needn't be nearer the real one than the gap without."], "values": {"gap_slope_with_pressure_meV_per_GPa": 54.2, "gap_slope_with_log_volume_eV": -1.71, "least_direct_gap_slope_with_log_volume_eV": -1.71, "hydrostatic_bulk_modulus_GPa": 31.5}, "structure": {"cell": {"a": 6.157, "c": 12.335}, "sites": [["Zn", "2a", 0, 0, 0], ["In", "2b", 0, 0, 0.5], ["In", "2c", 0, 0.5, 0.25], ["Te", "8g", 0.2134, 0.2648, 0.8676]], "relaxed_in": "r²SCAN+rVV10", "starting_structure": "a calculated one from the Materials Project"}, "ground_state": {"method": "r²SCAN+rVV10", "program": "dft", "energy_above_hull_meV_per_atom": 0, "band_gap_eV": 1.37, "band_gap_with_spin_orbit_eV": 1.1, "magnetic_order": "none"}, "notes_on_the_results": {"notes": ["With 2% less and more volume (steps of 0.02 in ln V), and the shape and atoms relaxed, the pressure changes by +0.66 and −0.60 GPa, which is a bulk modulus of 31.5 GPa. Each 1% of volume changes a by 0.32% and c by 0.36%.", "The r²SCAN+rVV10 gap changes by +33 meV when squeezed and by −35 meV when stretched, so dE/d ln V is −1.71 eV and dE/dP is 54.2 meV per GPa.", "The gap stays direct, so the least direct gap has nearly the same slope."]}, "run_times": {"this_property": ["r²SCAN+rVV10 relaxation in a fixed cell, 7 runs (7 atoms, 200 k-points): from 5 s (1 step) to 14 s (4 steps) on 16 vCPUs (AMD EPYC), summing to 69 s.", "r²SCAN+rVV10 single point with band energies, 3 runs (7 atoms, 36 k-points, bands at 37 k-points): 14 to 15 s each on 4 vCPUs (AMD EPYC), summing to 43 s.", "Together these used 21 vCPU-minutes."]}}